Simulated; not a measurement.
{"conductor": "Al (fcc)", "space_group": "Fm-3m (225)", "shape": "a free-standing (111) film", "atoms_in_the_bare_cut's_repeat": "Al4", "nominal_thickness_nm_at_r²SCAN's_lattice": 0.92, "series": ["The (111) films of Al (fcc)"], "about": "The ballistic conductance counts the channels that are open along the current, with the atoms at rest. It's the most that this perfect periodic structure could pass, with ideal contacts, and isn't a resistivity: a real line conducts far less once it's longer than a mean free path, and roughness can scatter its surface's states most.", "method": "Plane-wave PAW DFT in VASP, in r²SCAN, PBEsol and RPBE, at 450 eV, with the datasets Al, about 15 Å of vacuum and no dipole correction. The structure is r²SCAN's, and in PBEsol and RPBE it's scaled evenly to that method's own bulk volume, without being relaxed again. The self-consistent run, which gives the work function, has a Gaussian smearing of 0.06 eV, and k-points that span 96 Å or more. In its fixed potential we took the bands and their slopes at 1236 k-points in r²SCAN, on a mesh that is 4 times as fine near the Fermi level. Our own script then continued each level linearly across its cell of that mesh, found the chemical potential at 300 K, and averaged the number of open channels over the electrons' energies. The bulk's values are calculated likewise, along the same direction. The nominal thickness is that of a layer that holds the conductor's atoms at the bulk's mean volume for an atom. The excess energy is at 0 K, over as much of the bulk crystal as its atoms make. 1 fΩ m² is 10⁻¹⁵ Ω m², and one quantum is 77.5 µS.", "structure_found_by": "It's a flat cut through the crystal. It keeps r²SCAN's bulk lattice along its plane, in the shortest repeat. PBEsol relaxed all its atoms, both as cut and from a shaken start with no symmetry. The shaken one ended no lower, to within 4 meV, so r²SCAN then relaxed the other. Longer repeats and other packings weren't searched, so it needn't be the lowest form, and a real film might reconstruct or break up. r²SCAN's relaxation has 0.1 eV of smearing, and k-points that span 40 Å or more. With those it also tried a start with parallel moments and one with mixed signs. No moment of 0.1 μB stayed that lowers the cell by 3 meV, so the final runs start with no spin.", "tests": "Our sums gave free electrons' exact conductance within 1% in one, two and three dimensions, but they can miscount at a node or a small gap, usually upwards, unless the mesh there is very fine. Several metals' bulk conductances are within about 1% of those that a second code, our DFT code, gave by another method, and CoSi's and CuAl2's within 3%. A finer mesh moved most tested bulks' by at most about 1%. In seven films, of Cu, Ru, Mo, NiAl, MoP, CoSi and NbAs, a cutoff of 600 eV, 5 Å more vacuum, denser k-points or a finer mesh for the bands moved r²SCAN's conductance by at most 1.1%, its excess energy by 0.4% and its work function by 0.03 eV (0.7%). ", "lab_check": "The conductance hasn't been checked against measurements. The work functions missed our check, on 24 clean faces of ten elements, in films of 1.5 nm or more, against Derry, Kern and Worth's recommended values (as arXiv:1902.07811 quotes them). On average r²SCAN's were 0.28 eV (5.9%) off, PBEsol's 0.20 eV (4.2%) and RPBE's 0.41 eV (8.7%), mostly too low, where our mark was 5%. Their changes between faces were 38 to 43% off, against a mark of 35%, though about 89% had the right sign.", "results": {"r²SCAN": {"ballistic_conductance_along": {"[10-1]": {"in_quanta_of_2e2_over_h_per_nm_of_width": 16.2, "per_area_of_the_cross_section_per_fOhm_m2": 1.36, "the_bulk's_per_fOhm_m2": 1.37, "over_the_bulk's": 0.99, "quanta_with_the_chemical_potential_shifted_by_eV": {"-0.2": 15.0, "-0.1": 16.0, "+0.1": 15.9, "+0.2": 16.1}, "conductivity_over_the_bulk's_if_all_states_had_one_lifetime": 0.815}, "[1-21]": {"in_quanta_of_2e2_over_h_per_nm_of_width": 16.9, "per_area_of_the_cross_section_per_fOhm_m2": 1.42, "the_bulk's_per_fOhm_m2": 1.42, "over_the_bulk's": 0.997, "quanta_with_the_chemical_potential_shifted_by_eV": {"-0.2": 15.6, "-0.1": 16.6, "+0.1": 16.6, "+0.2": 16.7}, "conductivity_over_the_bulk's_if_all_states_had_one_lifetime": 0.815}}, "density_of_states_at_the_chemical_potential_per_eV_and_atom_of_the_conductor": 0.435, "the_bulk's_density_of_states": 0.375, "work_function_eV": 4.1, "excess_energy_eV_per_atom": 0.208, "excess_energy_per_nominal_surface_J_m2": 0.97}, "PBEsol": {"lengths_scaled_by": 1.0072, "ballistic_conductance_along": {"[10-1]": {"in_quanta_of_2e2_over_h_per_nm_of_width": 15.8, "per_area_of_the_cross_section_per_fOhm_m2": 1.32, "the_bulk's_per_fOhm_m2": 1.46, "over_the_bulk's": 0.905, "quanta_with_the_chemical_potential_shifted_by_eV": {"-0.2": 14.5, "-0.1": 15.4, "+0.1": 16.2, "+0.2": 15.7}, "conductivity_over_the_bulk's_if_all_states_had_one_lifetime": 0.733}, "[1-21]": {"in_quanta_of_2e2_over_h_per_nm_of_width": 16.4, "per_area_of_the_cross_section_per_fOhm_m2": 1.37, "the_bulk's_per_fOhm_m2": 1.5, "over_the_bulk's": 0.912, "quanta_with_the_chemical_potential_shifted_by_eV": {"-0.2": 15.0, "-0.1": 16.0, "+0.1": 16.8, "+0.2": 16.3}, "conductivity_over_the_bulk's_if_all_states_had_one_lifetime": 0.733}}, "density_of_states_at_the_chemical_potential_per_eV_and_atom_of_the_conductor": 0.477, "the_bulk's_density_of_states": 0.405, "work_function_eV": 4.11, "excess_energy_eV_per_atom": 0.217, "excess_energy_per_nominal_surface_J_m2": 1.0}, "RPBE": {"lengths_scaled_by": 1.0187, "ballistic_conductance_along": {"[10-1]": {"in_quanta_of_2e2_over_h_per_nm_of_width": 15.5, "per_area_of_the_cross_section_per_fOhm_m2": 1.28, "the_bulk's_per_fOhm_m2": 1.44, "over_the_bulk's": 0.889, "quanta_with_the_chemical_potential_shifted_by_eV": {"-0.2": 14.3, "-0.1": 15.0, "+0.1": 16.1, "+0.2": 15.9}, "conductivity_over_the_bulk's_if_all_states_had_one_lifetime": 0.709}, "[1-21]": {"in_quanta_of_2e2_over_h_per_nm_of_width": 16.1, "per_area_of_the_cross_section_per_fOhm_m2": 1.33, "the_bulk's_per_fOhm_m2": 1.48, "over_the_bulk's": 0.898, "quanta_with_the_chemical_potential_shifted_by_eV": {"-0.2": 14.7, "-0.1": 15.5, "+0.1": 16.8, "+0.2": 16.6}, "conductivity_over_the_bulk's_if_all_states_had_one_lifetime": 0.709}}, "density_of_states_at_the_chemical_potential_per_eV_and_atom_of_the_conductor": 0.499, "the_bulk's_density_of_states": 0.411, "work_function_eV": 3.98, "excess_energy_eV_per_atom": 0.173, "excess_energy_per_nominal_surface_J_m2": 0.77}}, "agreement_on_the_conductance_per_area": {"[10-1]": {"range_across_methods_as_percent_of_their_mean": 6, "it_is": "within 3% of the bulk's in at least one method"}, "[1-21]": {"range_across_methods_as_percent_of_their_mean": 6, "it_is": "within 3% of the bulk's in at least one method"}}, "inside_the_film": {"about": "In r²SCAN. The shares of the conductance along [10-1] weigh each state by its projections on the atoms' spheres, which favour d orbitals.", "layers": 4, "spacings_of_the_top_layers_in_the_bulk_and_here_A": [[2.303, 2.332], [2.303, 2.311], [2.303, 2.332]], "percent_of_the_conductance_by_layer_from_the_top": [["Al", 26.6], ["Al", 23.4], ["Al", 23.4], ["Al", 26.6]]}, "structure_in_r²SCAN": {"repeat_A": [[2.8202, 0.0, 0.0], [1.4101, 2.4424, 0.0]], "currents'_directions": {"[10-1]": [1.0, 0.0, 0.0], "[1-21]": [0.0, -1.0, 0.0]}, "atoms_A": [["Al", 0.0, 0.0, 7.462], ["Al", 2.82, 1.628, 9.794], ["Al", 1.41, 0.814, 12.106], ["Al", 0.0, 0.0, 14.438]]}, "run_times": ["r²SCAN relaxation of a bulk crystal, in VASP, 2 runs (1 atoms): 12 to 28 s each on 16 vCPUs (AMD EPYC).", "r²SCAN bands of a bulk crystal, in VASP (1 atoms): 173 s on 16 vCPUs (AMD EPYC).", "PBEsol relaxation of a bulk crystal, in VASP, 2 runs (1 atoms): 6 to 7 s each on 16 vCPUs (AMD EPYC).", "PBEsol bands of a bulk crystal, in VASP (1 atoms): 65 s on 16 vCPUs (AMD EPYC).", "RPBE relaxation of a bulk crystal, in VASP, 2 runs (1 atoms): 6 to 8 s each on 16 vCPUs (AMD EPYC).", "RPBE bands of a bulk crystal, in VASP (1 atoms): 56 s on 16 vCPUs (AMD EPYC).", "PBEsol relaxation of a film, in VASP, 2 runs (4 atoms): 14 to 51 s each on 16 vCPUs (AMD EPYC, Intel Xeon).", "r²SCAN relaxation of a film, in VASP (4 atoms): 43 s on 16 vCPUs (Intel Xeon).", "r²SCAN single point of a film, in VASP, 2 runs (4 atoms): 50 to 75 s each on 16 vCPUs (AMD EPYC, Intel Xeon).", "r²SCAN bands of a film, in VASP (4 atoms): 704 s on 16 vCPUs (AMD EPYC).", "r²SCAN single point of a bulk crystal, in VASP (1 atoms): 369 s on 16 vCPUs (Intel Xeon).", "PBEsol bands of a film, in VASP (4 atoms): 249 s on 16 vCPUs (Intel Xeon).", "PBEsol single point of a bulk crystal, in VASP (1 atoms): 59 s on 16 vCPUs (AMD EPYC).", "RPBE bands of a film, in VASP (4 atoms): 185 s on 16 vCPUs (AMD EPYC).", "RPBE single point of a bulk crystal, in VASP (1 atoms): 100 s on 16 vCPUs (Intel Xeon)."]}